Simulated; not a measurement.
{"material": "amorphous As₃₄In₆Se₆₀", "nominal_atomic_percent": {"As": 34.0, "In": 6.0, "Se": 60.0}, "how_its_cells_were_made": "A learned potential (a NEP) cooled 6 melts of about 100 atoms (starting temperature 1200 K) at 0.7 K/ps, under 0.3 GPa, and another, PET-MAD, annealed them. VASP, in r²SCAN+rVV10 without spin, then relaxed each glass's atoms and volume at 0 K. The melts were cooled under a load, which was chosen to bring six trial glasses near their measured densities. So fast a quench leaves more disorder than a real glass has, and the composition may really crystallise or unmix.", "cell": "Number 2 of 6. One cell's values scatter about the glass's.", "atoms_in_the_cell": {"As": 34, "In": 6, "Se": 60}, "structure": {"method": "A learned potential's quench, last relaxed in r²SCAN+rVV10 by our DFT code.", "cubic_cell_side_angstrom": 14.259, "positions_angstrom": {"As": [[8.6, 3.15, 1.29], [3.14, 12.55, 7.66], [9.66, 2.3, 9.75], [3.64, 2.58, 3.06], [6.71, 9.98, 12.69], [6.36, 2.42, 9.04], [4.89, 7.24, 2.07], [5.08, 0.9, 0.23], [12.42, 2.56, 7.02], [11.9, 5.34, 1.03], [13.5, 7.82, 11.28], [2.06, 5.77, 10.42], [10.23, 10.0, 6.56], [4.06, 6.58, 7.55], [7.69, 7.1, 0.19], [13.68, 12.24, 3.61], [11.8, 8.6, 2.78], [7.48, 0.43, 6.13], [7.06, 6.54, 5.91], [11.85, 11.33, 9.6], [12.36, 5.55, 11.62], [3.64, 10.32, 0.2], [12.28, 6.03, 8.1], [0.1, 10.91, 0.85], [6.17, 0.63, 4.01], [1.96, 4.3, 5.75], [1.68, 10.13, 5.24], [8.56, 9.63, 9.46], [0.82, 4.24, 1.61], [5.0, 9.53, 6.76], [3.84, 0.7, 10.54], [10.91, 13.35, 5.76], [10.95, 12.3, 0.22], [13.72, 6.3, 4.02]], "In": [[2.23, 2.96, 12.87], [10.12, 4.7, 4.51], [8.12, 0.67, 12.79], [7.44, 12.74, 1.49], [11.64, 0.37, 11.73], [0.55, 13.48, 10.32]], "Se": [[8.96, 0.69, 1.15], [1.17, 6.6, 5.67], [6.17, 12.52, 3.66], [13.61, 4.08, 8.46], [4.41, 9.32, 12.43], [14.02, 10.87, 10.48], [3.16, 12.6, 10.19], [6.36, 6.25, 8.18], [1.6, 10.84, 13.23], [14.07, 3.37, 13.87], [3.83, 4.51, 11.39], [6.07, 13.11, 13.51], [12.5, 3.7, 4.83], [10.67, 9.54, 10.72], [10.72, 5.91, 9.93], [7.93, 3.7, 3.52], [6.17, 2.44, 13.01], [3.36, 7.61, 9.6], [14.0, 7.54, 8.96], [13.91, 14.16, 12.66], [5.58, 5.95, 0.15], [3.04, 4.42, 7.91], [14.11, 13.22, 1.43], [7.87, 0.63, 9.87], [1.72, 1.78, 10.26], [12.45, 10.43, 7.41], [2.98, 4.54, 0.74], [14.07, 13.52, 7.75], [9.45, 0.75, 4.79], [0.31, 1.37, 6.91], [5.39, 11.9, 7.13], [7.11, 9.0, 5.69], [10.3, 6.53, 2.43], [3.94, 9.5, 4.62], [4.61, 1.04, 8.23], [10.17, 2.54, 12.14], [1.27, 2.24, 3.01], [9.23, 10.91, 1.09], [9.01, 11.5, 8.01], [2.03, 10.41, 7.63], [13.85, 7.82, 1.92], [3.92, 0.89, 4.8], [11.37, 0.73, 9.15], [6.96, 11.05, 10.54], [3.88, 4.64, 4.37], [9.85, 12.79, 12.28], [2.9, 0.54, 13.62], [12.43, 8.05, 5.04], [12.3, 10.38, 13.91], [12.54, 14.25, 4.2], [11.01, 3.12, 1.35], [6.71, 8.81, 1.6], [2.85, 8.37, 1.4], [10.21, 11.36, 4.57], [7.41, 2.72, 6.91], [10.88, 6.34, 13.33], [1.28, 7.14, 12.34], [7.8, 7.93, 12.14], [1.72, 12.38, 4.4], [9.37, 6.28, 6.43]]}}, "density": {"method": "The volume that VASP's r²SCAN+rVV10 gave after the learned potential's quench.", "known_error": "It was about 4% under the measured density in 32 chalcogenide glasses and films.", "g_per_cm3": 4.57}, "thermal_conductivity": {"method": "Calculated by the harmonic theory of Allen and Feldman, in r²SCAN+rVV10 without spin, by our plane-wave PAW DFT code. That relaxed the cell's atoms again at its volume, to 0.003 eV/Å, and found its force constants by perturbation theory, at 300 eV and Γ. They were interpolated to 4×4×4 wavevectors. The long-ranged forces of the Born charges are left out in this cell, where the filled and empty levels at that k-point, which may be a defect's, lie within 0.5 eV, and the levels there are smeared by 0.05 eV. A mode's diffusivity sums its couplings to the others by the heat flux, and we gave that sum's delta function a Gaussian's standard deviation of 0.38 meV, which is four spacings of the lower half of the modes. The modes have Bose–Einstein statistics, and the structure is frozen at every temperature. Anharmonicity, the long free paths of sound waves, any electrons' heat and a film's interfaces are left out.", "known_error": "It usually reads low, and it failed its check on changes. For about 35 chalcogenide glasses and films at room temperature, it gave a median of about 0.75 of the measured value, and 0.6 to 1.15 for eight in ten. Most bulk selenides read about 0.7, as did Ge₂Sb₂Te₅, the best-measured film, while one laboratory's films and two Te-rich glasses mostly read high. It followed the changes among bulk Ge–Ga–Se glasses, but among like tellurides it did worse than assuming none. Other temperatures are unchecked, and many such glasses soften or crystallise below 600 K.", "cautions": ["Some of these results are doubtful; see the notes after them."], "at_300_k_w_per_m_k": 0.161, "along_x_y_and_z_at_300_k_w_per_m_k": [0.194, 0.124, 0.165], "by_temperature_w_per_m_k": {"100 K": 0.146, "150 K": 0.154, "200 K": 0.158, "250 K": 0.16, "300 K": 0.161, "400 K": 0.162, "500 K": 0.163, "600 K": 0.163}, "notes_on_the_results": {"cautions": ["In this cell, some interpolated modes away from Γ are imaginary, and are left out."]}}, "run_times": ["r²SCAN+rVV10 relaxation, perturbation theory and Allen–Feldman sums in our DFT code (100 atoms): 1,590 s on 16 vCPUs (AMD EPYC)."]}